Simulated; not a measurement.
{"formula": "Ba2IrCuGa6", "space_group": "R-3m", "property": "relaxed structure and formation energy", "method": {"name": "r²SCAN", "program": "dft", "known_error": "On alloys and other crystals with few anions or none in our tests, it missed measured formation enthalpies by 0.05 eV per atom and volumes by 1.5% on average. Its competing phases and elements may have used any of our builds. Put on one zero, their energies agreed within 0.13 meV per atom in nine of ten, but about one magnetic run in fifty ended in another state."}, "notes": ["A learned potential took the relaxation's first steps, and DFT finished it. No distortion of lower symmetry was looked for, except any that an order of spins or orbitals brings, so the crystal may be unstable against one.", "The values with spin–orbit coupling rest on a further run, with no atom moved. All the others leave it out.", "The hull is built from a list of measured and predicted phases of these elements, in the same method. Most of those were relaxed by a learned potential and then loosely by DFT, which in a few left the potential's cell as it was.", "In our tests the cohesive energies of 22 transition metals missed by 0.4 eV per atom on average, and a compound carries its elements' errors in proportion.", "The states at the Fermi level are averaged over about 0.1 eV.", "The formation energy is relative to bcc Ba, fcc Ir, fcc Cu and α-Ga.", "Our list of phases has no other structure of this formula, so none was compared."], "values": {"formation_energy_eV_per_atom": -0.45, "energy_above_hull_meV_per_atom": 64, "cohesive_energy_eV_per_atom": 3.66, "band_gap_eV": 0.0, "states_at_fermi_level_per_eV_per_atom": 0.42, "unenhanced_sommerfeld_coefficient_mJ_per_K2_per_mol_of_atoms": 0.98, "density_g_per_cm3": 7.14, "volume_Å3_per_atom": 22.07, "magnetic_order": "none", "formation_energy_with_spin_orbit_eV_per_atom": -0.447, "band_gap_with_spin_orbit_eV": 0.0, "states_at_fermi_level_with_spin_orbit_per_eV_per_atom": 0.4, "dimensions_of_bonding": 3, "is_polar": false, "nearest_neighbours_Å": {"Ir–Ga": 2.47, "Cu–Ga": 2.52, "Ba–Ga": 3.52}, "neighbours": {"Ba": "12 Ga (3 at 3.52, 3 at 3.54 and 6 at 3.57 Å), 1 Ir at 3.63 Å, 3 Cu at 3.86 Å and 3 Ba at 4.04 Å", "Ir": "6 Ga at 2.47 Å and 2 Ba at 3.63 Å", "Cu": "6 Ga at 2.52 Å and 6 Ba at 3.86 Å [icosahedron]", "Ga": "1 Ir at 2.47 Å, 1 Cu at 2.52 Å, 4 Ga (2 at 2.63 and 2 at 2.94 Å) and 4 Ba (1 at 3.52, 1 at 3.54 and 2 at 3.57 Å)"}, "lowest_mixture_of_other_formulas": [{"formula": "BaIrGa3", "space_group": "Imma", "share_of_atoms": 0.5, "formation_energy_eV_per_atom": -0.593, "structure_is_from": "OQMD"}, {"formula": "BaCu2Ga3", "space_group": "Cmcm", "share_of_atoms": 0.3, "formation_energy_eV_per_atom": -0.367, "structure_is_from": "OQMD"}, {"formula": "BaGa4", "space_group": "I4/mmm", "share_of_atoms": 0.125, "formation_energy_eV_per_atom": -0.509, "structure_is_from": "the Materials Project"}, {"formula": "BaGa2", "space_group": "P6/mmm", "share_of_atoms": 0.075, "formation_energy_eV_per_atom": -0.577, "structure_is_from": "the Materials Project"}], "energy_above_that_mixture_meV_per_atom": 64}, "structure": {"cell": {"a": 6.583, "c": 17.648}, "sites": [["Ba", "6c", 0, 0, 0.2059], ["Ir", "3a", 0, 0, 0], ["Cu", "3b", 0, 0, 0.5], ["Ga", "18h", 0.1329, 0.8671, 0.614]], "relaxed_in": "r²SCAN", "before_relaxation": {"source": "a calculated one from the Alexandria database", "space_group": "C2/m", "cell": {"a": 11.592, "b": 6.639, "c": 7.125, "beta": 123.42}, "sites": [["Ba", "4i", 0.2091, 0, 0.6241], ["Ir", "2a", 0, 0, 0], ["Cu", "2d", 0, 0.5, 0.5], ["Ga", "4i", 0.2526, 0, 0.1597], ["Ga", "8j", 0.0442, 0.2989, 0.837]]}}, "notes_on_the_results": {"notes": ["The crystal's relaxation began in space group C2/m with 10 atoms in the primitive cell, and ended within 0.03 Å of the higher symmetry of space group R-3m.", "No lower state came from starting with parallel or opposed spins."]}, "run_times": {"relaxation_and_ground_state": ["The learned potential PET-MAD, first guess at the structure, which DFT may not use (10 atoms): 9 s on 4 vCPUs (AMD EPYC).", "r²SCAN single point, 5 runs (10 atoms): from 11 s (144 k-points, light settings) to 18 s (48 k-points, spin-polarised) on 4 vCPUs (AMD EPYC), summing to 69 s.", "r²SCAN single point, 6 runs (spin-polarised, light settings): from 8 s (10 atoms, 144 k-points) to 29 s (20 atoms, 90 k-points) on 16 vCPUs (AMD EPYC), summing to 1.7 min.", "r²SCAN relaxation, 2 runs (10 atoms): 17 s (180 k-points, 6 steps) and 19 s (400 k-points, 4 steps) on 16 vCPUs (AMD EPYC).", "r²SCAN single point with band energies (10 atoms, 192 k-points, bands at 290 k-points): 26 s on 16 vCPUs (AMD EPYC).", "r²SCAN single point with density of states (10 atoms, 105 k-points, 840-point k-mesh for the density of states): 14 s on 16 vCPUs (AMD EPYC).", "r²SCAN+SOC single point with density of states (10 atoms, 105 k-points, 840-point k-mesh for the density of states): 40 s on 16 vCPUs (AMD EPYC).", "Together these used 63 vCPU-minutes."]}}